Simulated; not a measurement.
{"formula": "Sc2AlSi2", "space_group": "C2/m", "property": "Bader charges", "method": {"name": "r²SCAN, with Bader's analysis of the density", "program": "our DFT code", "known_error": "In our tests on over 100 crystals, our DFT code's and VASP's mean charges of an element differed by 0.01 e in the median, and by about 0.3 e at most, in perchlorates, where our DFT code's match a calculation with all the electrons."}, "notes": ["Sites are numbered by element in the order of the structure's list, and are given only where an element's atoms differ by 0.05 e or more.", "A Bader charge is not an oxidation state: in a salt it's usually smaller, and in an alloy it also counts how the atoms share the space.", "Our own script averages the atoms' charges, and gives any maximum of the density on a bond between two like atoms of a non-metal or metalloid to those atoms.", "Electrons between the atoms, as in an electride, count as an atom's unless the density has a maximum there."], "caution": "The crystal's structure or ground state is in some doubt; see the notes after the results.", "values": {"mean_charges_e": {"Sc": 1.44, "Al": 1.2, "Si": -2.04}, "charges_of_unlike_sites_e": {"Si1": -2.21, "Si2": -1.88}, "mean_basin_volumes_Å3": {"Sc": 11.9, "Al": 10.8, "Si": 26.6}}, "structure": {"cell": {"a": 10.253, "b": 4.008, "c": 9.494, "beta": 115.81}, "sites": [["Sc", "4i", 0.0091, 0, 0.1779], ["Sc", "4i", 0.1856, 0, 0.6045], ["Al", "4i", 0.2887, 0, 0.1595], ["Si", "4i", 0.3668, 0, 0.9338], ["Si", "4i", 0.4649, 0, 0.6046]], "relaxed_in": "r²SCAN", "starting_structure": "a calculated one from the Alexandria database"}, "ground_state": {"method": "r²SCAN", "program": "our DFT code", "energy_above_hull_meV_per_atom": 69, "magnetic_order": "none"}, "notes_on_the_results": {"notes": ["The remaining notes are on the crystal's structure and ground state.", "The crystal lies 69 meV per atom above another structure of this formula, one from the Materials Project in space group P4/mbm."]}, "run_times": {"this_property": ["Our DFT code, r²SCAN single point with Bader charges (10 atoms, 540 k-points): 17 s on 16 vCPUs (Intel Xeon)."]}}